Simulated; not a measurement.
{"formula": "SrAu4Al", "space_group": "Cmcm", "property": "optical response and colour of a metal", "method": {"name": "r²SCAN", "program": "dft", "known_error": "In our tests on 21 metals, its reflectance near 633 nm missed the measured one by 4 percentage points in the median, but by 19 to 28 in copper, TiN and AuAl₂, and in an earlier test by 38 in VN."}, "notes": ["The spectrum is that of independent particles, without local fields or spin–orbit coupling. The free electrons' damping isn't calculated, but taken as 0.1 eV. The transitions between bands are smeared by 0.1 eV, and their lifetimes, which would smooth peaks and dips, are left out.", "A reflectance is a flat surface's at normal incidence, and the colour is that of its mirror reflection in daylight. They and ε are means over polarisations. The film is free-standing and has that mean ε, and the sunlight is AM1.5G. The sphere is far smaller than the wavelength, and a value for a range is a mean over photon energy.", "r²SCAN puts the filled d bands of Au too high, so any transitions from them begin too low, in a true metal by some tenths of an eV.", "The lowest plasmon is taken as the first energy at which ε₁ rises through zero with an ε₂ under 2, or under 5 if that zero is sharp."], "values": {"unscreened_plasma_energy_of_free_electrons_eV": 5.0, "least_unscreened_plasma_energy_over_polarisations_eV": 4.0, "polarisation_of_plasmon_and_onset": "along c", "lowest_plasmon_eV": null, "interband_onset_eV": null, "reflectance_percent": {"450 nm": 71, "550 nm": 76, "633 nm": 76, "650 nm": 76}, "permittivity_at_633_nm": {"ε1": -18, "ε2": 15}, "interband_ε2": {"0.5 eV": 96, "0.75 eV": 73, "1 eV": 60, "1.25 eV": 38, "1.5 eV": 26, "2 eV": 14, "3 eV": 4.6, "5 eV": 4.2}, "plasmonic_quality_−ε1/ε2_at_633_nm": 1.2, "colour_CIELAB": {"L*": 90, "a*": -2, "b*": 4, "C*": 4}, "sunlight_absorbed_by_an_opaque_piece_percent": 24, "daylight_through_a_10_nm_film_percent": 29, "width_of_hyperbolic_range_eV": 0.0, "absorption_of_a_small_sphere_in_water_um2_per_um3": {"400 to 700 nm": 25, "700 to 1350 nm": 2.8}, "mean_interband_ε2_from_800_to_2500_nm": 57}, "structure": {"cell": {"a": 4.362, "b": 16.646, "c": 6.794}, "sites": [["Sr", "4c", 0, 0.3906, 0.25], ["Au", "4a", 0, 0, 0], ["Au", "4c", 0, 0.5774, 0.25], ["Au", "8f", 0, 0.1769, 0.0458], ["Al", "4c", 0, 0.7314, 0.25]], "relaxed_in": "r²SCAN", "starting_structure": "a calculated one from the Alexandria database"}, "ground_state": {"method": "r²SCAN", "program": "dft", "energy_above_hull_meV_per_atom": 93, "magnetic_order": "none"}, "notes_on_the_results": {"notes": ["The free electrons' plasma energy is 5.00 eV (5.3 along a, 4.0 along b and 5.6 along c). The plasmon is given for light polarised along c, where the crystal conducts best. That polarisation's ε₁ first rises through zero at 5.50 eV, but with an ε₂ of 3.9 that is too damped to count as a plasmon. With such a loss a zero counts only if its width is under a fifth of its energy, and this one's width is more than that energy. That polarisation has no plasmon up to 22 eV.", "For light polarised along c, the ε₂ of the transitions between bands is already over 1 at 0.3 eV, the lowest energy that is looked at, so no onset is given.", "At 633 nm, depending on the polarisation, it reflects 76% along a, 74% along b and 79% along c, a contrast of 5 points.", "The absorption of a small sphere of it in water has no strong, clear peak between 0.5 and 5 eV, but rises to 81 μm² per μm³ by 5 eV. The sphere's plasmon needs ε₁ near −3.5 and a small ε₂.", "From 5.05 eV to 7.21 eV, ε₁ is negative for one polarisation and positive for another, and that is the widest of several such stretches. But to count as hyperbolic it has to be larger in size than ε₂ in both, and no such range is 0.05 eV wide. Within that stretch it comes nearest at 6.32 eV, where ε is −0.35 + 3.6i along a, −0.82 + 3.8i along b and 0.42 + 3.7i along c."]}, "run_times": {"this_property": ["r²SCAN single point with independent-particle optics (12 atoms, 240 k-points, 120-point k-mesh for the optics, 172 bands, k·p interpolation between the k-points): 4.7 min on 4 vCPUs (Intel Xeon)."]}}